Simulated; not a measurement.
{"formula": "BaYAgTe3", "space_group": "Cmcm", "property": "dielectric response", "method": {"name": "r²SCAN perturbation theory for the field, and r²SCAN+rVV10 finite displacements for the vibrations, at 0 K", "program": "dft"}, "notes": ["In our tests on crystals that have gaps under 1.5 eV and no Pb or Bi, the electronic permittivity was up to 40% off.", "The indices and the reflectance, at normal incidence, hold well below the gap and above the vibrations, and the polarisability is by Clausius and Mossotti's relation. A single permittivity is a mean over directions, and the single index and the reflectance follow from the mean electronic permittivity. The principal indices are listed lowest first, and the birefringence is their spread.", "Tensors have x along a and y in the plane of a and b, and a Born tensor is that of the atom at its site's listed position, with a row for each direction of the field. An element's sites are numbered in the structure's order.", "The listed frequencies are harmonic, at Γ and transverse, with each degenerate set given once. Stability away from Γ wasn't calculated.", "The values leave out spin–orbit coupling.", "The remaining notes are on the crystal's structure and ground state.", "r²SCAN+rVV10 puts Cu's and Ag's filled d levels too high, so such a compound's gap is typically 0.6 to 1.1 eV too narrow, and can close.", "With spin–orbit coupling a gap in r²SCAN+rVV10 is usually too narrow, so it needn't be nearer the real one than the gap without."], "caution": "Some of these results are doubtful; see the notes after them.", "structure": {"cell": {"a": 4.505, "b": 14.955, "c": 11.417}, "sites": [["Ag", "4c", 0, 0.4683, 0.25], ["Ba", "4c", 0, 0.7551, 0.25], ["Y", "4a", 0, 0, 0], ["Te", "4c", 0, 0.0797, 0.25], ["Te", "8f", 0, 0.3608, 0.0509]], "relaxed_in": "r²SCAN+rVV10", "starting_structure": "a measured one from the Crystallography Open Database"}, "values": {"static_permittivity": 15.5, "electronic_permittivity": 7.88, "ionic_permittivity": 7.61, "refractive_index": 2.81, "principal_refractive_indices": [2.709, 2.85, 2.859], "birefringence": 0.151, "reflectance_below_the_gap": 0.225, "electronic_polarisability_Å3_per_formula_unit": 32.0, "static_permittivity_tensor": [[16.2, 0, 0], [0, 13.5, 0], [0, 0, 16.8]], "electronic_permittivity_tensor": [[8.18, 0, 0], [0, 7.34, 0], [0, 0, 8.12]], "born_charges_e": [{"site": "Ag", "mean": 0.62, "tensor": [[0.65, 0, 0], [0, 0.54, 0], [0, 0, 0.67]]}, {"site": "Ba", "mean": 2.98, "tensor": [[2.66, 0, 0], [0, 3.52, 0], [0, 0, 2.76]]}, {"site": "Y", "mean": 3.76, "tensor": [[4.47, 0, 0], [0, 2.52, -0.13], [0, 0, 4.29]]}, {"site": "Te1", "mean": -2.42, "tensor": [[-2.02, 0, 0], [0, -2.1, 0], [0, 0, -3.15]]}, {"site": "Te2", "mean": -2.47, "tensor": [[-2.88, 0, 0], [0, -2.24, 0.23], [0, 0.32, -2.28]]}], "infrared_active_frequencies_cm-1": [37, 47, 58, 69, 81, 82, 85, 115, 118, 124, 125, 133, 144, 156, 160, 164], "permittivity_that_each_adds": [0.25, 0.0, 0.01, 0.03, 0.87, 0.11, 1.43, 0.11, 2.32, 0.08, 1.17, 0.25, 0.58, 0.0, 0.02, 0.37], "other_optical_frequencies_cm-1": [40, 47, 49, 54, 65, 68, 75, 91, 99, 103, 113, 116, 126, 126, 132, 132, 137], "highest_polar_longitudinal_frequency_cm-1": 180}, "ground_state": {"method": "r²SCAN+rVV10", "program": "dft", "energy_above_hull_meV_per_atom": 0, "magnetic_order": "none"}, "notes_on_the_results": {"notes": ["The least direct gap is only 1.33 eV in r²SCAN, whose gaps are usually too narrow, so the electronic permittivity and the figures that follow from it may be too large. In our tests r²SCAN's ε∞ was 7% above measurement in GaAs, but 29% in Cu₂O, whose band edge has d states.", "Of the 7.61 that the ions add to the mean permittivity, 2.32 comes from the vibration at 118 cm⁻¹ (kinetic energy 63% Y and 34% Te), 1.43 from that at 85 cm⁻¹ (68% Ba and 30% Te) and 1.17 from that at 125 cm⁻¹ (41% Te, 31% Ag and 27% Y). The lowest vibration that adds 0.1 or more is at 37 cm⁻¹ (51% Te, 26% Ba and 18% Y), and adds 0.25. The polar vibrations' mean frequency, weighted by what each adds and taken over inverse squares, is 95 cm⁻¹.", "The lowest optical vibration's kinetic energy is 51% Te, 26% Ba and 18% Y, and the highest one's 70% Y and 22% Te.", "The structure's symmetry forbids piezoelectricity."], "on_the_method": {"known_error": "In our tests against measurements, in r²SCAN, electronic permittivities over 5, in transition metals' compounds, were typically 16% too high (12 crystals), and static ones under 20 in those compounds were 13% off (10, mostly measured at room temperature)."}}, "run_times": {"this_property": ["r²SCAN+rVV10 finite-difference Γ-point phonons with their ground state (12 atoms, 81 k-points): 96 s on 16 vCPUs (AMD EPYC).", "r²SCAN DFPT permittivity and Born charges with their ground state (12 atoms, 81 k-points, 81-point k-mesh for the density and further k-points of its own for the field's response): 52 s on 16 vCPUs (AMD EPYC).", "Together these used 39 vCPU-minutes."]}}